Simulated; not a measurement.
{"formula": "NiRu3P2", "space_group": "Pmc2_1", "property": "orbital make-up of the electronic states", "method": {"name": "r²SCAN, with Löwdin's projections of the states", "program": "our DFT code", "known_error": "In our tests on 61 crystals, our DFT code and VASP agreed within 0.05 eV on a centre and 1 point on a share nine times in ten, but another choice of orbitals often changes a share by 10 to 60% of itself, and typically moves a centre by 0.1 eV, or by 0.3 for an early metal's d and 0.7 for a metal's p."}, "notes": ["Our DFT code projects the states on free atoms' orbitals, made orthogonal by Löwdin's method, and our own script averages over energy, so counts and shares are approximate.", "A shell's centre is the mean energy of the middle 80% of its filled states, over all its element's atoms, and its marks are the means around their 10% and 90% points. Its count includes its share of the bonds, so a formally empty shell has one too.", "Energies are from the Fermi level, and states are counted down to −12 eV, or −17 for P 3p. A shell may have gaps between its marks, so its centre is a mean and needn't be a level. Weight in a distant band can pull a mark far out, and the centre too.", "Densities of states are of both spins, and are converged to about 5%, except beside narrow peaks and in dips. Those at the Fermi level are averaged over about 0.1 eV, so beside a steep edge they take in its tail.", "The rest of the states lies in shells that aren't named, such as most elements' outer s, or in no orbital, as between the atoms. Most metals' empty p shells aren't projected on, so their neighbours' counts and shares take in part of that weight."], "structure": {"cell": {"a": 3.855, "b": 6.984, "c": 5.616}, "sites": [["Ni", "2a", 0, 0.0733, 0], ["Ru", "2a", 0, 0.3177, 0.3887], ["Ru", "2b", 0.5, 0.1647, 0.6854], ["Ru", "2b", 0.5, 0.4301, 0.0549], ["P", "2a", 0, 0.3561, 0.7964], ["P", "2b", 0.5, 0.147, 0.2771]], "relaxed_in": "r²SCAN", "starting_structure": "a calculated one, made by putting other elements into a structure from the Materials Project or the Crystallography Open Database and relaxing it with the learned potential PET-OMat"}, "values": {"filled_shells": {"Ni 3d": {"electrons_per_atom": 8.8, "centre_eV": -1.9, "lower_mark_eV": -3.8, "upper_mark_eV": -0.7}, "Ru 4d": {"electrons_per_atom": 7.3, "centre_eV": -3.03, "lower_mark_eV": -6.2, "upper_mark_eV": -0.7}, "P 3p": {"electrons_per_atom": 3.4, "centre_eV": -5.74, "lower_mark_eV": -7.5, "upper_mark_eV": -2.5}}, "states_at_the_fermi_level_per_eV_per_atom": 0.77, "mean_states_per_eV_per_atom_in_ranges_from_the_fermi_level": {"−1.5 to 0 eV": 1.03, "−0.3 to 0 eV": 0.75, "0 to 0.3 eV": 0.69, "0 to 1.5 eV": 0.49}, "shares_at_the_fermi_level_percent": {"Ru 4d": 67, "Ni 3d": 19, "P 3p": 7, "the rest": 7}, "states_at_the_fermi_level_per_eV_per_atom_of_its_element": {"Ni 3d": 0.88, "Ru 4d": 1.04, "P 3p": 0.17}}, "ground_state": {"method": "r²SCAN", "program": "our DFT code", "energy_above_hull_meV_per_atom": 112, "magnetic_order": "none"}, "notes_on_the_results": {"notes": ["Within 1.5 eV of the Fermi level the density of states, per eV and atom and averaged over about 0.1 eV, is highest (1.48) at −1.30 eV. Within 1.5 eV of the Fermi level it is lowest (0.31) at +0.90 eV."]}, "run_times": {"this_property": ["Our DFT code, r²SCAN single point with density of states (12 atoms, 315 k-points, 2,040-point k-mesh for the density of states): 91 s on 16 vCPUs (Intel Xeon)."]}}